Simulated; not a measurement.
{"formula": "Y2MgSnO6", "space_group": "R3", "property": "infrared spectrum", "method": {"name": "r²SCAN, from the harmonic vibrations at Γ and the Born charges", "program": "dft", "known_error": "In our tests of r²SCAN on 200 measured infrared and Raman lines of 41 crystals, half of the frequencies were within 1.6% and nine in ten within 7%, soft ones worst, but no intensity was compared with a measurement."}, "notes": ["By symmetry, the optical modes are 9A + 9E, seen in both Raman and infrared spectra.", "Only a few kinds of bond are examined in naming a mode's motion, so it may also stretch others.", "The lines are at their harmonic, transverse frequencies. Stability away from Γ wasn't calculated. Intensities are areas, averaged over directions and for a mole of the formula as it's written. A relative one has the largest as 100. Brackets give the direction of the field that is absorbed. Only the main shares of the kinetic energy are given.", "The values leave out spin–orbit coupling.", "The remaining notes are on the crystal's structure and ground state.", "The gap in r²SCAN is typically 20 to 30% too narrow, by our tests."], "values": {"infrared_active_lines": 18, "strongest_line_cm-1": 386, "its_intensity_km_per_mol": 2439, "total_intensity_km_per_mol": 7632, "highest_polar_longitudinal_frequency_cm-1": 669, "lines": [{"frequency_cm-1": 160, "symmetry": "A (∥ c)", "relative_intensity": 0, "raman_active": true, "kinetic_energy": "Y 78%, Sn 19%"}, {"frequency_cm-1": 189, "symmetry": "E (⊥ c)", "relative_intensity": 1, "raman_active": true, "kinetic_energy": "Y 79%"}, {"frequency_cm-1": 206, "symmetry": "A (∥ c)", "relative_intensity": 15, "raman_active": true, "kinetic_energy": "Y 66%, O 17%"}, {"frequency_cm-1": 218, "symmetry": "E (⊥ c)", "relative_intensity": 14, "raman_active": true, "kinetic_energy": "Y 55%, Sn 28%"}, {"frequency_cm-1": 265, "symmetry": "E (⊥ c)", "relative_intensity": 4, "raman_active": true, "kinetic_energy": "O 89%"}, {"frequency_cm-1": 300, "symmetry": "A (∥ c)", "relative_intensity": 44, "raman_active": true, "kinetic_energy": "O 67%, Sn 23%"}, {"frequency_cm-1": 301, "symmetry": "E (⊥ c)", "relative_intensity": 26, "raman_active": true, "kinetic_energy": "O 70%"}, {"frequency_cm-1": 327, "symmetry": "A (∥ c)", "relative_intensity": 0, "raman_active": true, "kinetic_energy": "Mg 73%", "motion": "stretches Mg–O"}, {"frequency_cm-1": 337, "symmetry": "E (⊥ c)", "relative_intensity": 19, "raman_active": true, "kinetic_energy": "Mg 67%, O 25%", "motion": "stretches Mg–O"}, {"frequency_cm-1": 378, "symmetry": "A (∥ c)", "relative_intensity": 0, "raman_active": true, "kinetic_energy": "O 96%"}, {"frequency_cm-1": 386, "symmetry": "E (⊥ c)", "relative_intensity": 100, "raman_active": true, "kinetic_energy": "O 86%"}, {"frequency_cm-1": 396, "symmetry": "A (∥ c)", "relative_intensity": 22, "raman_active": true, "kinetic_energy": "O 95%"}, {"frequency_cm-1": 451, "symmetry": "E (⊥ c)", "relative_intensity": 43, "raman_active": true, "kinetic_energy": "O 90%"}, {"frequency_cm-1": 479, "symmetry": "E (⊥ c)", "relative_intensity": 0, "raman_active": true, "kinetic_energy": "O 99%"}, {"frequency_cm-1": 521, "symmetry": "A (∥ c)", "relative_intensity": 7, "raman_active": true, "kinetic_energy": "O 97%"}, {"frequency_cm-1": 555, "symmetry": "A (∥ c)", "relative_intensity": 5, "raman_active": true, "kinetic_energy": "O 98%", "motion": "stretches Sn–O"}, {"frequency_cm-1": 581, "symmetry": "E (⊥ c)", "relative_intensity": 11, "raman_active": true, "kinetic_energy": "O 96%", "motion": "stretches Sn–O"}, {"frequency_cm-1": 639, "symmetry": "A (∥ c)", "relative_intensity": 0, "raman_active": true, "kinetic_energy": "O 100%", "motion": "stretches Sn–O"}]}, "structure": {"cell": {"a": 5.532, "c": 14.169}, "sites": [["Y", "3a", 0, 0, 0], ["Y", "3a", 0, 0, 0.5001], ["Mg", "3a", 0, 0, 0.2222], ["Sn", "3a", 0, 0, 0.7188], ["O", "9b", 0.0628, 0.3497, 0.7886], ["O", "9b", 0.0645, 0.7068, 0.2894]], "relaxed_in": "r²SCAN", "starting_structure": "a calculated one from the Alexandria database"}, "ground_state": {"method": "r²SCAN", "program": "dft", "energy_above_hull_meV_per_atom": 67, "magnetic_order": "none"}, "notes_on_the_results": {"notes": ["The Born charges, as means over directions and each element's atoms, are 3.77 for Y, 2.19 for Mg, 3.79 for Sn and −2.26 for O. A line's dipole needn't follow from the mean Born charges, since their principal values run from −2.75 to −1.71 for O."]}, "run_times": {"this_property": ["r²SCAN DFPT Γ-point phonons, permittivity and Born charges with their ground state (10 atoms, 4×4×4 k-mesh, further k-points of its own for the field's response): 14 s on 16 vCPUs (AMD EPYC)."]}}